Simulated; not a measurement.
{"formula": "CuPtF6", "space_group": "P-1", "property": "surface energy and band edges", "of": {"face": "(0 1 -1)", "termination": "half a plane of F, with half a plane of F at 0.19 Å and 2 F at 1.27 Å beneath it as cut"}, "method": {"name": "r²SCAN on a slab, with HSE06 for the band edges that are marked so", "program": "dft", "known_error": "Magnets with a gap are untested, and on ten faces of other crystals ionisation energies were on average 0.8 eV too low in r²SCAN and 0.4 eV off in HSE06, and up to 1.7 and 1.1 too low."}, "notes": ["The slab was started in the crystal's magnetic order, and no other was tried at the face.", "The band edges are the crystal's own, and leave out the face's states in the gap.", "The moments are sizes, for each element's outermost atoms, however deep those lie. Each is within a sphere whose radius is about 0.4 of its atom's shortest bond, so a change in that bond at the face changes the value by that alone.", "The cut isn't flat, but goes round some atoms.", "The cut breaks 7.5 Cu–F (1.96 to 2.05 Å) bonds per nm², for the two new faces together.", "The slab's atoms weren't shaken in DFT, so any distortion that orders the orbitals at the face may have been missed. In our tests with a U on six faces whose ions have a choice of orbitals, shaking lowered two surface energies, by 12 and 23%.", "The slab is bare and stoichiometric. A learned potential (PET-OMat) chose its cut and starting positions, from which r²SCAN relaxed it, with its middle held. A reconstruction may have been missed.", "The values leave out spin–orbit coupling.", "The remaining notes are on the crystal's structure and ground state.", "r²SCAN can choose the wrong magnetic order, or give one to a crystal that really has none."], "caution": "The crystal's structure or ground state is in some doubt; see the notes after the results.", "structure": {"cell": {"a": 4.939, "b": 4.906, "c": 9.615, "alpha": 75.77, "beta": 75.9, "gamma": 60.15}, "sites": [["Cu", "1a", 0, 0, 0], ["Cu", "1h", 0.5, 0.5, 0.5], ["Pt", "2i", 0.2173, 0.2725, 0.2502], ["F", "2i", 0.053, 0.357, 0.8754], ["F", "2i", 0.1521, 0.7593, 0.6253], ["F", "2i", 0.1944, 0.5432, 0.3732], ["F", "2i", 0.2517, -0.0118, 0.1264], ["F", "2i", 0.4204, 0.7032, 0.8703], ["F", "2i", 0.4905, 0.9057, 0.3727]], "relaxed_in": "r²SCAN", "starting_structure": "a measured one from the Crystallography Open Database", "slab": {"atoms": 80, "thickness_A": 18.2, "surface_cell": {"a": 4.94, "b": 10.81, "gamma": 89.2}}}, "values": {"surface_energy_J_per_m2": 0.35, "ionisation_energy_eV": 8.15, "electron_affinity_eV": 7.32, "ionisation_energy_hse06_eV": 9.59, "electron_affinity_hse06_eV": 6.06, "gap_at_face_eV": 0.19, "empty_surface_states_below_conduction_bottom_eV": 0.64, "tensile_surface_stress_averaged_over_directions_N_per_m": 1.4, "outer_atoms_move_out_from_slab_middle_A": {"F": 0.01}, "moment_within_spheres_of_topmost_atoms_μB": {"Cu": 0.73}, "their_moment_within_spheres_in_the_crystal_μB": {"Cu": 0.77}}, "ground_state": {"method": "r²SCAN", "program": "dft", "energy_above_hull_meV_per_atom": 0, "magnetic_order": "ferromagnetic", "kind_of_order_is_decided_in_this_method": false}, "notes_on_the_results": {"notes": ["The remaining notes are on the crystal's structure and ground state.", "The magnetic order is undecided, since the lowest states are too close to rank with confidence.", "Without a U, the gap in r²SCAN of a compound with moments on an open d shell can be several times too narrow."]}, "run_times": {"this_property": ["The learned potential PET-OMat, first guess at the structure, which DFT may not use (16 atoms): 16 s on 4 vCPUs (Intel Xeon).", "The learned potential PET-OMat, screening and relaxations of candidate slabs, 4 runs: from 80 s (at most 96 atoms, 1 face) to 9.0 min (at most 96 atoms, 13 faces) on 16 vCPUs (Intel Xeon), summing to 19 min.", "r²SCAN relaxation in a fixed cell, 9 runs (spin-polarised, cell with vacuum): from 79 s (48 atoms, 15 k-points, 6 steps) to 23 min (160 atoms, 16 k-points, 10 steps) on 16 vCPUs (AMD EPYC), summing to 52 min.", "r²SCAN single point, 16 runs (spin-polarised): from 18 s (16 atoms, 144 k-points) to 23 min (160 atoms, 36 k-points, cell with vacuum) on 16 vCPUs (AMD EPYC), summing to 74 min.", "r²SCAN single point with band energies, 5 runs (spin-polarised): from 11 s (16 atoms, 60 k-points, bands at 1 k-point) to 27 min (160 atoms, 36 k-points, bands at 14 k-points, cell with vacuum) on 16 vCPUs (AMD EPYC), summing to 39 min.", "HSE06 single point with band energies (16 atoms, 60 k-points, bands at 9 k-points, spin-polarised): 63 s on 16 vCPUs (AMD EPYC).", "HSE06 single point, 2 runs (48 atoms, 10 k-points, spin-polarised, cell with vacuum): 6.0 to 6.5 min each on 16 vCPUs (AMD EPYC).", "HSE06 single point (96 atoms, 9 k-points, spin-polarised, cell with vacuum): 15 min on 32 vCPUs (AMD EPYC).", "Together these used 61 vCPU-hours.", "These runs were for 4 cuts of its faces together."]}}